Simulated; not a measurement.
{"formula": "LuBiO3", "space_group": "Pnma", "property": "refractive index and optical absorption", "method": {"name": "r²SCAN by independent particles, moved to HSE06's gap, without excitons, local fields, phonons or spin–orbit coupling", "program": "dft", "known_error": "In our tests on 54 crystals with direct gaps over 1.2 eV, it missed the refractive index measured below the gap by 3% on average, while Abbe numbers were about a quarter too high, and absorption near the edge was often only half the measured."}, "notes": ["If p, d or f levels of Bi form a band edge, spin–orbit coupling mixes them, which can brighten a weak or forbidden transition, though not one that parity forbids, and can shrink the spread between polarisations.", "r²SCAN puts lutetium's filled 4f level too high, so it may form the valence top here or mix into it, where a real crystal's doesn't.", "The onsets share the error of HSE06's gap. In our tests on 56 compounds of Tl, Pb or Bi, HSE06 without spin–orbit coupling missed the measured gap by 0.5 eV on average, and was usually too wide.", "The remaining notes are on the crystal's structure and ground state.", "With spin–orbit coupling a gap in r²SCAN is usually too narrow, so it needn't be nearer the real one than the gap without."], "caution": "Some of these results are doubtful; see the notes after them.", "structure": {"cell": {"a": 6.122, "b": 8.282, "c": 5.682}, "sites": [["Lu", "4a", 0, 0, 0], ["Bi", "4c", 0.0333, 0.25, 0.4878], ["O", "4c", 0.4537, 0.25, 0.639], ["O", "8d", 0.1827, 0.5635, 0.6689]], "relaxed_in": "r²SCAN", "starting_structure": "a calculated one from the Open Quantum Materials Database"}, "values": {"refractive_index_at_long_wavelengths": 2.28, "electronic_permittivity": 5.2, "refractive_index_at_589_nm": 2.36, "refractive_index_at_589_nm_by_polarisation": {"along a": 2.33, "along b": 2.36, "along c": 2.4}, "birefringence_at_long_wavelengths": 0.064, "birefringence_at_589_nm": 0.069, "abbe_number": 22, "onset_of_direct_absorption_at_1_per_μm_eV": 4.28, "onset_above_band_gap_eV": 0.32, "onset_of_direct_absorption_at_10_per_μm_eV": 4.48, "direct_absorption_at_589_nm_per_μm": 0, "efficiency_of_an_ideal_solar_cell_0.5_μm_thick_by_direct_absorption_percent": 0.0}, "ground_state": {"method": "r²SCAN", "program": "dft", "energy_above_hull_meV_per_atom": 35, "magnetic_order": "none"}, "notes_on_the_results": {"notes": ["Every transition is moved up by 0.62 eV, which makes the least direct gap 3.96 eV, as in HSE06. That is also its band gap.", "The transition across r²SCAN's least direct gap, at Γ, is forbidden or nearly so: its Kane energy 2|p|²/m is under 0.01 eV. The first transition at that point whose mean Kane energy is 1 eV or more lies 0.29 eV higher.", "Direct absorption that is under 1 per μm, but can still matter in a thick piece, begins at the least direct gap of 3.96 eV.", "Some polarisation reaches 1 per μm at 4.25 eV, and at 4.43 eV all of them do, a spread of 0.18 eV. By axis, it is first reached at 4.40 eV along a, 4.25 eV along b and 4.43 eV along c.", "Up to 11 eV, the mean ε₂, smoothed, has peaks of 7.3 at 6.4 eV and 7.3 at 7.9 eV.", "Spin–orbit coupling, which is left out, narrows the least direct gap by 0.43 eV, and may move the onsets by as much.", "The remaining notes are on the crystal's structure and ground state.", "Without spin–orbit coupling, a wide gap in r²SCAN of an oxide of Bi is typically within about 10% of the measured edge of absorption."]}, "run_times": {"this_property": ["HSE06 single point with band energies (20 atoms, 24 k-points, bands at 3 k-points): 52 s on 16 vCPUs (AMD EPYC).", "r²SCAN single point with independent-particle optics, 2 runs (20 atoms, 72 k-points): 23 s (1 k-point for the optics, 52 empty bands) and 7.7 min (82 empty bands) on 4 vCPUs (AMD EPYC).", "Together these used 46 vCPU-minutes."]}}